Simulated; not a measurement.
{"formula": "YScAu6", "space_group": "Pmm2", "property": "plasma frequency and Fermi velocity", "method": {"name": "r²SCAN", "program": "The DFT code and BoltzTraP2 26.3.1", "known_error": "In our tests on 28 metals, its plasma frequencies missed the measured ones by 13% in the median and were mostly too high, most of all in the magnets Fe and FeSn, at 1.7 and 2.6 times the measured."}, "notes": ["BoltzTraP2 interpolated the bands from 588 irreducible k-points. The sums over the Fermi surface are at 300 K, without spin–orbit coupling. The plasma frequency is Drude's, unscreened. All electrons are taken to have one mean free path λ, which isn't calculated. Correlations that make electrons heavier are left out."], "structure": {"cell": {"a": 4.92, "b": 6.085, "c": 5.051}, "sites": [["Y", "1a", 0, 0, 0], ["Sc", "1d", 0.5, 0.5, 0.3133], ["Au", "1b", 0, 0.5, 0.0024], ["Au", "1c", 0.5, 0, 0.3328], ["Au", "2g", 0, 0.2637, 0.4958], ["Au", "2h", 0.5, 0.2559, 0.8218]], "relaxed_in": "r²SCAN", "starting_structure": "a calculated one from the Open Quantum Materials Database"}, "values": {"plasma_frequency_eV": 4.57, "rms_fermi_velocity_1e5_m_per_s": 6.49, "resistivity_times_mean_free_path_1e-16_ohm_m2": 16.3, "lowest_plasma_frequency_eV": 4.12, "highest_plasma_frequency_eV": 4.87, "resistivity_times_mean_free_path_along_best_axis_1e-16_ohm_m2": 14.6, "resistivity_times_mean_free_path_along_worst_axis_1e-16_ohm_m2": 20.4}, "ground_state": {"method": "r²SCAN", "program": "dft", "energy_above_hull_meV_per_atom": 13, "magnetic_order": "none"}, "notes_on_the_results": {"notes": ["The plasma frequency is 4.87 eV along a, 4.67 along b and 4.12 along c, with a root mean square of 4.57. On their own k-mesh, these sums have 0.36 states per eV and atom at the Fermi level.", "The resistivity times λ is 14.6 × 10⁻¹⁶ Ω m² along a, 15.0 along b and 20.4 along c, with a harmonic mean of 16.3."]}, "run_times": {"this_property": ["r²SCAN single point with band energies (8 atoms, 300 k-points, bands at 96 k-points): 36 s on 4 vCPUs (AMD EPYC).", "r²SCAN single point with band energies, 4 runs (8 atoms, 300 k-points): from 16 s (bands at 240 k-points) to 24 s (bands at 320 k-points) on 16 vCPUs (AMD EPYC), summing to 82 s.", "BoltzTraP2, band interpolation and Boltzmann transport, 3 runs (8 atoms, 5 bands): from 8 s (240 irreducible k-points) to 10 s (96 irreducible k-points) on 4 vCPUs (AMD EPYC), summing to 27 s.", "Together these used 26 vCPU-minutes."]}}